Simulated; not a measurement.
{"what": "One Ar atom of 25 eV hits bare Cu(100), along the normal, as an ion from a plasma would", "aimed_at": "a point 0.1 Å from the highest Cu atom", "series": "Other records change one of the energy, the projectile, the angle, the aim and the surface.", "method": "Born–Oppenheimer dynamics on r²SCAN forces from plane-wave PAW DFT in VASP, at a cutoff of 400 eV, with the PAW files Cu and Ar_GW, the Γ point, Gaussian smearing of 0.2 eV and no dipole correction. Our script moved the atoms by velocity Verlet, with a varying time step. The slab was relaxed in r²SCAN, to forces of 0.04 eV/Å, and starts at rest, with no thermal or zero-point motion. The Ar arrives as a neutral atom with 25 eV far from the surface, and stands for an ion that has been neutralised on its way in. The atoms at the slab's back are on weak springs, with friction and a mass of at least 16 daltons, so that they take up the shock as a deep solid would. Atoms over 5.3 Å to the side of the first contact have a weaker friction, which takes up what would have spread sideways, unless the projectile has touched them or they're off their sites. Spin-polarised states are tried as atoms come loose, but only for H and for those with two or more unpaired electrons when free, and not always for fast ones, which can be taken out from 1 Å beyond a bond's length. If a trial's state is lower, and the atom or group that gains the moment is loose, that gets the difference back as motion, having been pulled back by too high a state. Otherwise the difference is lost. Whatever comes clear of the slab is taken out of the cell, and its energy is corrected for the rest of its way by calculating it and the slab apart. The run ends 60 fs after the last atom had 1 eV or was on its way out, or at a limit of time or steps. It goes on for up to 510 fs after the hardest collision while a halogen, or a projectile heavier than He, is driven in and most of the energy is potential, since it may then rebound. This one first stopped at 173 fs, and was continued in case a displaced atom had been slow only at its turning point. If a bond has changed, an atom other than H is over 2 Å from its place, or the slab has gained or lost an atom, it's then relaxed with its back held, which is a sudden quench.", "surface": "The slab was cut from the bulk crystal, with 5 atomic layers. The lowest 2 are held at the bulk's places. For this impact it was repeated sideways, to 1.75 times the area. The cell is Cu₁₄₀, over 177 Å², and 7.1 Å thick. Here only 28 atoms count as its back, and the rest are free.", "known_errors": "This is one trajectory, and no yield or mean. The first collision changes smoothly with the aim and the energy, but what leaves and what damage stays can change wholly with a shift of a few tenths of an Å, as a real surface's vibrations would bring. The surface is undamaged, where one under a plasma is soon disordered. The electrons stay in their ground state, so an ion's neutralisation energy and any heating of the electrons are left out. The usual cells' sizes and frictions were tested with the learned potential NEP89 and a ZBL repulsion, on 780 impacts of Ar at 25 to 75 eV on 13 surfaces, against cells of about 800 to 1,500 atoms, which for the amorphous ones were wider but no deeper. The projectile's fate was the same in 97%, and the energy that it kept differed by a mean 0.4% of the impact's. Where either cell lost an atom off its top, both lost as many in about 70%. The counts of broken bonds differed by 28% of their mean. In r²SCAN this method passed our check against measured scattering and trapping of noble gases on Pt and W, which doesn't test damage or sputtering. For Xe of 4 to 14 eV on Pt(111), the 89 of 96 trajectories that left at the measured angles lost a mean 47% of their energy, against 53% measured at 800 K (Rettner, Barker and Bethune, Phys. Rev. Lett. 67, 2183 (1991), read off a later replot). Their mean error was 11% of the loss, and 34% of its larger changes, of which 94% had the right sign. That met the mark that we had set beforehand. Of He atoms of 8, 15 and 25 eV on W(100), in a narrower cell of 64 atoms with the c(2×2) reconstruction, 0 of 32, 4 of 32, 9 of 32 weren't reflected, which a thin slab and a short run overstate, against 1%, 6%, 20% measured (van Gorkum and Kornelsen, Radiat. Eff. 52, 25 (1980)). That met the mark that we had set beforehand.", "depths": "Depths count down from the host's top, which is the highest atom of its own elements in the slab at rest, outside any loose molecule, and are negative above that. Bonds are judged by distance.", "first_atoms_near_the_line_of_flight_in_r²SCAN": [{"atom": "Cu", "depth_Å": 0.0, "off_the_line_by_Å": 0.1, "bonded_to": "8 Cu", "its_shortest_bond_Å": 2.5, "Bader_charge_e": -0.02}, {"atom": "Cu", "depth_Å": 1.76, "off_the_line_by_Å": 1.69, "bonded_to": "12 Cu", "its_shortest_bond_Å": 2.5, "Bader_charge_e": 0.03}, {"atom": "Cu", "depth_Å": 1.76, "off_the_line_by_Å": 1.74, "bonded_to": "12 Cu", "its_shortest_bond_Å": 2.5, "Bader_charge_e": 0.03}, {"atom": "Cu", "depth_Å": 1.76, "off_the_line_by_Å": 1.82, "bonded_to": "12 Cu", "its_shortest_bond_Å": 2.5, "Bader_charge_e": 0.03}], "outcome_in_r²SCAN": "The Ar is reflected, and keeps 3.02 eV (12.1% of its energy). Nothing else leaves within 537 fs. Once relaxed, atoms of the slab that have moved by over 1 Å: 2 Cu (the deepest began 1.8 Å beneath the host's top), of which 2 took a like atom's place. The furthest move is 2.54 Å. Bonds between its remaining atoms that are broken: 10 Cu–Cu. New ones: 10 Cu–Cu (2.50 to 2.55 Å). That is only a rearrangement, within 0.2 eV of the untouched slab's energy.", "the_trajectory_in_r²SCAN": {"fs": 537, "steps": 127, "the_projectile's_greatest_depth_Å": -1.22, "its_closest_approaches_Å": {"Cu": 1.38}, "what_came_clear": [{"what": "Ar", "through": "the top", "clear_after_fs": 109, "kinetic_energy_far_away_eV": 3.02, "degrees_from_the_normal": 16, "turned_by_degrees": 164, "cost_of_the_rest_of_its_way_when_taken_out_eV": 0.02}], "greatest_kinetic_energy_of_one_of_the_slab's_atoms_eV": {"Cu": {"in_the_trajectory": 18.98, "from_a_head-on_collision_of_two_free_atoms": 23.7}}, "where_the_energy_is_at_the_end_eV": {"the_motion_of_all_that_left": 3.02, "the_motion_of_all_that_stayed": 3.28, "potential_energy": 5.31, "taken_up_by_friction": 13.64, "lost_by_the_total's_error": -0.26}, "some_steps": {"columns": ["fs", "the projectile's depth, Å", "its kinetic energy, eV", "its nearest atom, Å", "the slab's kinetic energy, eV", "the potential energy, eV"], "rows": [[1.2, -3.97, 25.03, "Cu 3.97", 0.0, -0.03], [7.1, -3.32, 25.01, "Cu 3.32", 0.0, -0.03], [13.0, -2.67, 24.86, "Cu 2.67", 0.0, 0.1], [19.0, -2.02, 23.73, "Cu 2.03", 0.01, 1.19], [25.5, -1.39, 11.01, "Cu 1.44", 1.4, 12.54], [27.0, -1.29, 5.29, "Cu 1.38", 3.82, 16.02], [45.6, -1.63, 2.66, "Cu 2.82", 14.91, 7.52], [63.2, -2.25, 2.98, "Cu 3.15", 12.37, 9.76], [79.6, -2.86, 3.03, "Cu 3.55", 11.54, 10.5], [95.6, -3.44, 3.05, "Cu 4.00", 10.14, 11.84], [136.8, null, null, null, 5.67, 13.07], [513.5, null, null, null, 3.05, 5.77]]}}, "the_hardest_collision": {"about": "The step with the greatest force on the projectile, before anything had left. Its potential energy counts from the slab at rest and the projectile far away, and is a single point in each method on r²SCAN's structures. ", "fs": 27.0, "depth_Å": -1.29, "nearest_atom": "Cu", "distance_Å": 1.38, "r²SCAN_force_eV_per_Å": 69.1, "the_projectile's_kinetic_energy_eV": 5.29, "potential_energy_eV": {"r²SCAN": 16.02, "r²SCAN+rVV10": 15.84, "PBEsol": 15.43, "RPBE": 16.94}, "the_methods'_spread": "1.51 eV, which is 6% of the impact's energy"}, "afterwards": {"about": "The slab was relaxed in r²SCAN to forces of 0.04 eV/Å, which can leave a few tenths of an eV of strain. The lasting energy is that of this slab, and of each atom or group that was taken out, relaxed and at rest, over the untouched slab's and the free projectile's. The other methods' are single points on r²SCAN's structures. One k-point couples the damage to its periodic images, so each method's value includes +0.08 eV, by which a shifted 2×2 mesh changes r²SCAN's on the same structures.", "lasting_energy_eV (negative is downhill)": {"r²SCAN": 0.0, "r²SCAN+rVV10": 0.08, "PBEsol": 0.17, "RPBE": -0.69}, "methods_on_its_sign": "too near zero to tell", "the_furthest_moves_of_over_1_Å": ["Cu from -1.35 -1.29 -1.76 to -0.09 -0.04 0.06", "Cu from -0.09 -0.03 0.00 to -1.35 -1.29 -1.71"]}, "starting_structure": {"about": "36 atoms at and beneath the first contact, relaxed in r²SCAN. All places are in Cartesian Å, with x and y from the aim, and z from the host's top. The line of flight crosses x = y = 0 at z = 0.00.", "cell": [[5.035, 12.588, 0.0], [-10.07, 10.07, 0.0], [0.0, 0.0, 21.1]], "atoms": ["Cu -0.09 -0.03 0.00", "Cu 2.42 -0.03 0.00", "Cu -0.09 2.48 0.00", "Cu -0.09 -2.55 0.00", "Cu -2.61 -0.03 0.00", "Cu 2.42 2.48 0.00", "Cu 2.42 -2.55 0.00", "Cu -2.61 2.48 0.00", "Cu -2.61 -2.55 0.00", "Cu 4.94 -0.03 0.00", "Cu -0.09 5.00 0.00", "Cu -0.09 -5.07 0.00", "Cu -5.13 -0.03 0.00", "Cu 4.94 2.48 0.00", "Cu 1.17 1.22 -1.76", "Cu 1.17 -1.29 -1.76", "Cu -1.35 1.22 -1.76", "Cu -1.35 -1.29 -1.76", "Cu 3.68 1.22 -1.76", "Cu 3.68 -1.29 -1.76", "Cu 1.17 3.74 -1.76", "Cu -1.35 3.74 -1.76", "Cu 1.17 -3.81 -1.76", "Cu -1.35 -3.81 -1.76", "Cu -3.87 1.22 -1.76", "Cu -3.87 -1.29 -1.76", "Cu 3.68 3.74 -1.76", "Cu -0.09 -0.03 -3.56", "Cu 2.42 -0.03 -3.56", "Cu -0.09 2.48 -3.56", "Cu -0.09 -2.55 -3.56", "Cu -2.61 -0.03 -3.56", "Cu 2.42 2.48 -3.56", "Cu 2.42 -2.55 -3.56", "Cu -2.61 2.48 -3.56", "Cu -2.61 -2.55 -3.56"]}, "run_times": ["r²SCAN relaxation in VASP (140 atoms): 7,047 s on 32 vCPUs (Intel Xeon).", "single points of a free atom or molecule in VASP, in several spin states (r²SCAN) (1 atoms): 32 s on 16 vCPUs (AMD EPYC).", "a leg of a r²SCAN trajectory in VASP, 2 runs (141 atoms): 5,292 to 11,136 s each on 32 vCPUs (AMD EPYC).", "r²SCAN relaxation in VASP, after an impact, 2 runs (140 atoms): 3,327 to 7,842 s each on 32 vCPUs (Intel Xeon).", "single points in VASP (r²SCAN, r²SCAN+rVV10, PBEsol, RPBE), 3 runs (140 to 141 atoms): 835 to 2,018 s each on 32 vCPUs (Intel Xeon).", "single points of a free atom or molecule in VASP, in several spin states (r²SCAN, r²SCAN+rVV10, PBEsol, RPBE) (1 atoms): 54 s on 16 vCPUs (AMD EPYC).", "single point in VASP (r²SCAN), 2 runs (140 atoms): 1,224 to 1,949 s each on 32 vCPUs (AMD EPYC, Intel Xeon).", "r²SCAN single point in VASP, with Bader's charges by critic2 (140 atoms): 753 s on 32 vCPUs (Intel Xeon)."]}